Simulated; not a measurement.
{"formula": "CsScP2Se7", "space_group": "C2", "property": "refractive index and optical absorption", "method": {"name": "r²SCAN+rVV10 by independent particles, moved to HSE06's gap, without excitons, local fields, phonons or spin–orbit coupling", "program": "dft", "known_error": "In our tests on 54 crystals with direct gaps over 1.2 eV, it missed the refractive index measured below the gap by 3% on average, while Abbe numbers were about a quarter too high, and absorption near the edge was often only half the measured."}, "notes": ["Local fields, which are strong in a molecule or a molecular ion, would lower the index most along its bonds, and can halve the birefringence.", "The onsets share the error of HSE06's gap. In our tests on 150 semiconductors to which it gave 1 to 4 eV, HSE06 missed the measured gap by 0.3 eV on average, and was up to about 1 eV too narrow in ionic ones.", "The remaining notes are on the crystal's structure and ground state.", "The gap in r²SCAN+rVV10 is typically 20 to 30% too narrow, by our tests."], "structure": {"cell": {"a": 9.202, "b": 10.264, "c": 6.902, "beta": 99.05}, "sites": [["Cs", "2a", 0, 0, 0], ["Sc", "2b", 0, 0.6018, 0.5], ["P", "4c", 0.1956, 0.2467, 0.5875], ["Se", "2b", 0, 0.1067, 0.5], ["Se", "4c", 0.1271, 0.413, 0.7475], ["Se", "4c", 0.1576, 0.6269, 0.2046], ["Se", "4c", 0.2021, 0.7767, 0.6728]], "relaxed_in": "r²SCAN+rVV10", "starting_structure": "a calculated one from the Open Quantum Materials Database"}, "values": {"refractive_index_at_long_wavelengths": 2.44, "electronic_permittivity": 5.94, "refractive_index_at_589_nm": 2.68, "refractive_index_at_589_nm_by_polarisation": {"perpendicular to the ab plane": 2.53, "along b": 2.69, "along a": 2.82}, "birefringence_at_long_wavelengths": 0.153, "birefringence_at_589_nm": 0.288, "abbe_number": null, "onset_of_direct_absorption_at_1_per_μm_eV": 2.43, "onset_above_band_gap_eV": 0.25, "onset_of_direct_absorption_at_10_per_μm_eV": 2.78, "direct_absorption_at_589_nm_per_μm": 0, "efficiency_of_an_ideal_solar_cell_0.5_μm_thick_by_direct_absorption_percent": 13.6}, "ground_state": {"method": "r²SCAN+rVV10", "program": "dft", "energy_above_hull_meV_per_atom": 0, "magnetic_order": "none"}, "notes_on_the_results": {"notes": ["Every transition is moved up by 0.61 eV, which makes the least direct gap 2.18 eV, as in HSE06. That is also its band gap.", "The transition across r²SCAN+rVV10's least direct gap, at Γ, is weak: its Kane energy 2|p|²/m is 0.03 eV, as a mean over polarisations. The first transition at that point whose mean Kane energy is 1 eV or more lies 1.36 eV higher.", "Some polarisation reaches 1 per μm at 2.36 eV, and at 2.57 eV all of them do, a spread of 0.20 eV. The first polarisation lies at 16° from a and the last at 3° from c, 68° apart.", "Up to 9 eV, the mean ε₂, smoothed by 0.1 eV, has peaks of 5.8 at 4.0 eV, 6.2 at 5.5 eV, 6.5 at 6.4 eV and 6.2 at 7.4 eV.", "The mean index rises by 0.3441 from 656 to 486 nm, for an Abbe number of 4.9, which doesn't count, since the crystal absorbs at or near those wavelengths.", "Sunlight (AM1.5G) offers 11.0 mA/cm² above the band gap of 2.18 eV, of which a film 500 nm thick on a mirror, with no reflection at its front, absorbs 7.9. With only the radiative loss of a perfect absorber with that gap, a film's efficiency would be 13.6%."]}, "run_times": {"this_property": ["HSE06 single point with band energies (11 atoms, 45 k-points, bands at 6 k-points): 50 s on 16 vCPUs (Intel Xeon).", "r²SCAN+rVV10 single point with independent-particle optics (11 atoms, 48 k-points, 133 bands, k·p interpolation between the k-points): 53 s on 4 vCPUs (AMD EPYC).", "r²SCAN+rVV10 single point with independent-particle optics (11 atoms, 48 k-points, 1 k-point for the optics, 26 empty bands): 35 s on 4 vCPUs (AMD EPYC).", "Together these used 19 vCPU-minutes."]}}